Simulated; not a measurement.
{"film": "PtSi", "face": "PtSi(011)", "precursor": "Pt(CH3)3Cp", "co_reactants": ["SiH4", "H2"], "abbreviations": {"CpH": "cyclopentadiene, C5H6", "Cp": "cyclopentadienyl, C5H5"}, "about": "A calculated cycle of thermal atomic layer deposition (ALD), in growth on one face of the film itself, so it says nothing of nucleation on another material. Its values are calculated, and use a measurement only where they say so. The precursor and the process may never have been tried, and volatility wasn't calculated. * marks an adsorbed species, (g) a gas and (s) a solid. Formulas show which atoms are joined, and no multiple bonds.", "caveat": "In rev-vdW-DF2's tests of this slab with Cl, CO and an adatom, a finer k-mesh than the energies' moved an energy of adsorption by up to 0.02 eV (1.4%), and more held layers by 0.11 eV (9.7%), where the percentages are of those energies' mean size.", "series": ["Thermal ALD on PtSi(011) with SiH4 and then H2, in which the metal's precursor changes", "Thermal ALD on PtSi(011) from Pt(CH3)3Cp, in which the co-reactant changes", "Thermal ALD from Pt(CH3)3Cp and SiH4 and then H2, in which the film or its face changes"], "conditions": "Pt(CH3)3Cp at 10 Pa for 2 s, then SiH4 at 100 Pa for 10 s, then H2 at 100 Pa for 10 s, each followed by 5 s in vacuum.", "method": {"slab": "The slab was cut from the crystal at rev-vdW-DF2's lattice (a = 5.657, b = 3.626, c = 5.967 Å), and is 8.2 Å thick, with its lowest 50% of atoms held and Si outermost. In rev-vdW-DF2 it had the lowest surface energy of 37 endings of 9 low-index faces that aren't polar, each in its smallest cell, at chemical potentials midway between those of the film's equilibria with its two neighbouring solids.", "dft": "Plane-wave PAW DFT in our DFT code. Each adsorbed fragment and each step was calculated alone on a slab about 11 to 14 Å wide. Learned potentials proposed poses and paths, and rev-vdW-DF2 gave the structures and the adsorbates' harmonic vibrations. r²SCAN+rVV10, optB88-vdW and RPBE are single points on those. optB88-vdW is close kin to rev-vdW-DF2, so their agreement shows little. RPBE has no dispersion, and can leave a molecule unbound on those structures, which acts as a false barrier to its landing, so its kinetics means little for bulky precursors.", "network": "The steps were listed by rule: the loss of each ligand, the scissions of small fragments, chosen transfers of H and of ligands, and the ways to volatile products. A step outside that list may be faster. A metal complex or silane that any of our cycles doses is taken only in the pose in which it lands, even where a step makes it on the face. Some have a form that is lower by 0.2 to about 2 eV, so such a step can be far too slow. A larger ligand breaks down only by the one or two routes that a rough search with the learned potential PET-MAD found easiest, and takes H in one order. That choice matters: for one Ru precursor, adding other cycles' carbon fragments cut the growth 7 to 600 times, and the precursor's own deposition thousands of times.", "rates": "Harmonic transition-state theory, on the adsorbates' own modes less a saddle's lowest, with those under 50 cm⁻¹ raised to that, and ideal gases with their full entropy. There's no tunnelling, and equivalent paths count once. Diffusion and a molecule's landing in its adsorbed state are assumed to have no barrier. An atom joins or leaves a solid, with no barrier, as a bare adatom. On a flat face a lone one usually lies well above the solid, so the last ligand may leave more easily at a real step or island. A metal atom can also do so with one of the face's O, as at a kink, and in a further run with one halogen. Either can give etching, which may or may not be real. Where DFT's layers of a compound film's own elements, or of Al or Zn, gather into islands, atoms also pass straight between those and the solids, which can speed etching as well as growth, though a step's values are a lone adatom's. Other atoms first have to leave theirs.", "simulation": "Our own mean-field rate equations, with 15 sites a nm² and nothing fitted to measurements, ran from the clean face for up to 100 cycles. Residues can go on building up for thousands, so even a growth that isn't marked as still changing may later fall, or stop. By-products never return, one with a metal, Si or B but no C or H leaves no faster than its vapour pressure in that functional allows (where it isn't also a reactant, and the calculated solids and 100 Pa of O2 can make it up; RPBE's is often many powers of ten above the others', and can give false etching), and the face keeps its structure. In a cycle, residues stay on top and block the face, and a solid that their chemical potentials favour is only noted. The precursor was also run by itself, on the steps that all its cycles on this face share, and once more with its metal's carbides, nitrides, oxides and phosphides free to grow and one atomic layer of the film within reach. Any carbon of its own can also become graphite, with no barrier, in a third such run, and in no other. In those three its own O, and its N except on a nitride, are crowded as its other fragments are. No other solid has a surface of its own, so the model can miss the growth of an oxide that ends a real window. The cycles ended sooner only where they repeated exactly, or were very slow to integrate. Any others are marked as still changing if their deposit varied by over 5% plus 0.005 atoms a nm² in the last 30, unless they swing. A swing's mean can depend on the time steps. The metal and each calculated compound of the film's two elements can grow, with no barrier to nucleation or to mixing, though a bare metal atom reaches a compound only through its pure solid, and one atomic layer of the earlier film can react in each cycle, or in the whole of a reactant's run by itself. Many windows rest on that depth. Pt2Si3 is left out, as it's unstable to PtSi and Si at 300 °C in all four functionals. Si or B that nothing takes up stays adsorbed, so its dose limits itself by assumption. Bare foreign adatoms that are under 1e-20 a site name no solid, unless the face also holds islands of them, or bare carbon chains.", "crowding": "A fragment's binding weakens as in DFT's layers of it, or of one with the same two or more atoms other than H, and steeply beyond the densest, which a small cell can make too sharp for a large ligand. Any other, and NH3, is raised by the layer's spreading pressure times its van der Waals footprint, and if it's volatile by at most its binding. Any attraction in DFT's layers is left out, unless single atoms gather into islands. A gas with a calculated vapour pressure counts as volatile above 1e-4 Pa, a sharp switch that can itself start or stop the growth. Only this cycle's own layers lend their curves, so another cycle on this face may crowd the same fragment differently. A molecule that may lie on top of the layer takes almost no room, so one that evaporates slowly can pile up past a layer. A metal complex's saddle is raised as its reactants are, and any other by the mean of its two sides. There are no hydrogen bonds between unlike species, so NH3 and H2O are hindered too much. In 5678 of our rev-vdW-DF2 calculations of a fragment or a saddle in a layer of another, made after this rule was chosen, the mean rise was 0.52 eV, and 0.80 eV by this rule, whose mean error was 0.50 eV (77% of the rises' mean size). 40% of those layers were of O, CO, Cl or F, and 75% on pure metals. A full layer can jam, since a step's products need their whole size in it, which can give a false lack of growth. Growth can be very sensitive to those sizes: making one residue 7% smaller cut one cycle's a hundredfold, and giving fragments that differ only in H their own sizes, in place of one, moved some onsets by over 200 K, in several functionals alike. The model also assumes that H crowds only H, that bare metal atoms crowd only each other, that a co-reactant's own O, N, halogen, Si, B, Al or Zn species crowd only each other (but for O beside a halide or oxide precursor), and that all the rest crowd each other. In DFT's layers those groups do crowd each other. The assumption stands in for a real layer's defects and for reactions on top of it, so the groups' amounts can add up to more than a real face holds. One further run has a single group. Where a layer was calculated in two cells, and its lone fragment binds more strongly in the wider one than in the narrower, that gain is left out, as is any smaller repulsion."}, "checks_against_measurements": ["This model missed our pass mark against published processes (70% of each outcome right, and temperatures within 50 K, better than guessing their median and 75% in order). So did an earlier version, whose cases guided its changes. It ran at its own doses, on flat faces, and is fitted to no case, but wasn't built blind to any. Growth counted, self-limited or not, at any temperature that the paper tried, unless one foreign solid stayed favoured. The figures are rev-vdW-DF2's. Its new cases are too few for a pass. Of 6 processes that grew the metal, it grew it in 3, but all of those are just old cases with one more dose. In 6 that grew an oxide or a nitride, it grew no metal, but nothing else either. For 7 precursors, its temperatures of decomposition were a mean 219 K from the published ones (42% of the absolute temperature; +162 K with its sign), or 120 K (23%; +40 K) if their carbon can become graphite, against 85 K for guessing their median. Many of the published ones are only upper bounds, and one is disputed. On the old cases, which are no test of the changes, it grew the metal in 19 of the 24 that did (RPBE in 4, and rev-vdW-DF2 in 2 if every adsorbate crowds every other), and wrongly in 3 of the 11 that didn't. It was off by 78 K (16%; +58 K) in 18 lowest reported temperatures of growth, against 47 K for guessing, and by 267 K (50%; +255 K) in 8 of decomposition, or 126 K (24%; +37 K) with graphite, against 86 K. Temperatures outside 50 to 650 °C count as those ends, and without graphite 9 of the 15 precursors didn't decompose below 650 °C. Most of the processes that grew the metal burn the ligands of Ru, Rh or Ir, and none confirms the model's growth from a chloride, or of a silicide or an aluminide.", "Against the tabulated enthalpies of 26 whole reactions of 12 precursors (halides, carbonyls and RuO₄), for each molecule of precursor, the mean absolute error was 1.57 eV (47% of the mean size) in rev-vdW-DF2, 1.59 (47%) in r²SCAN+rVV10, 1.94 (57%) in optB88-vdW and 1.76 (52%) in RPBE. Every one was too far uphill in every method, so the methods' spread doesn't show this error. VASP repeated three of them in all but RPBE, and was a further 0.05 to 0.36 eV uphill (2% to 13% of the error). In rev-vdW-DF2, 93 differences between them of over 0.3 eV (5.1 on average) were 15% off, and 95% had the right sign. So rev-vdW-DF2 missed our pass mark (0.5 eV and 15%). For 3 that burn two precursors' ligands, the mean absolute error was 5.53 eV (8.9% of the mean size) in rev-vdW-DF2, 4.46 (7.1%) in r²SCAN+rVV10, 5.67 (9.1%) in optB88-vdW and 4.88 (7.8%) in RPBE. So rev-vdW-DF2 missed our pass mark (the same).", "Against 15 barriers of small molecules on Ru, Rh, Ir and NiAl, derived from measurements (three are those of functionals that match molecular beams, one of them RPBE), the mean absolute error was 0.41 eV (46% of the mean size) in rev-vdW-DF2, 0.50 (55%) in r²SCAN+rVV10, 0.35 (39%) in optB88-vdW and 0.16 (18%) in RPBE. On average rev-vdW-DF2 put the 7 from the gas 0.56 eV (77%) too low, the 5 splittings on the surface 0.29 eV (31%) too low and the 3 recombinations 0.28 eV (22%) too high. In rev-vdW-DF2, 29 differences between them of over 0.2 eV (0.87 on average) were 58% off, and 86% had the right sign. So rev-vdW-DF2 missed our pass mark (0.2 eV and 25%, with differences under 50% off and 85% right in sign). RPBE met it. Trends between faces are barely tested. No measured case had a halogen, a precursor or a large ligand, or was on Mo or a silicide.", "Against 9 binding energies of H, O and small molecules on Ru, Rh and Ir, derived from measurements, the mean absolute error was 0.33 eV (29% of the mean size) in rev-vdW-DF2, 0.49 (43%) in r²SCAN+rVV10, 0.33 (29%) in optB88-vdW and 0.29 (25%) in RPBE. In rev-vdW-DF2, all of them were too strong. RPBE's error is mostly that of NH₃ and two alkanes, which it binds too weakly or not at all. In rev-vdW-DF2, 7 differences between them of over 0.2 eV (0.61 on average) were 25% off, and 100% had the right sign. So rev-vdW-DF2 missed our pass mark (0.2 eV and 25%, with differences under 50% off and 85% right in sign). Trends between faces are barely tested. No measured case had a halogen, a precursor or a large ligand, or was on Mo or a compound."], "this_network": {"fragments": 66, "steps": {"with a saddle": 89, "with no saddle on their lowest proposed path": 3, "with an estimated top": 4}, "layers": 12}, "how_steps_are_given": "Each functional's list is the reaction energy and the barrier (electronic, in eV), and log10 of the rate constant per second at 200, 300 and 400 °C. All are for the bare face, and count from reactants that lie apart, so crowding changes them. A rate is the constant times each reactant's coverage, and a landing's is for one site at its dose's pressure. The bonds and the prefactor are rev-vdW-DF2's, and the prefactor goes with the electronic barrier at 300 °C. The lists of fastest steps rank only scissions, chosen transfers and desorption, and not additions or most other reverse steps, which may be faster.", "cycle": {"simulation": "rev-vdW-DF2's at 400 °C", "outcome": "self-limited growth, with solid SiC favoured", "its last cycle's balance for each Pt atom, to two figures, without traces but with side reactions, which an endless supply of gas can make huge": "Pt(CH3)3Cp(g) + SiH4(g) → PtSi(s) + CpH(g) + 1.5 C2H4(g) + 3 H2(g)", "route": "One closed route along that cycle's net flows, for one unit of PtSi. Others run beside it, so its net reaction needn't be the balance. On balance this route takes up no H2.", "net": {"reaction": "Pt(CH3)3Cp(g) + SiH4(g) → PtSi(s) + CpH(g) + 3/2 C2H4(g) + 3 H2(g)", "electronic energy, and free energy at 200, 300 and 400 °C with each gas at 1 bar, in eV": {"rev-vdW-DF2": [-1.31, -3.64, -4.05, -4.47], "r²SCAN+rVV10": [-1.13, -3.45, -3.87, -4.28], "optB88-vdW": [-1.21, -3.54, -3.95, -4.37], "RPBE": [-1.23, -3.56, -3.97, -4.39]}, "agreement": "The functionals agree on the sign at 300 °C, where they differ by up to 0.18 eV, or 5% of its mean size.", "by_other_methods": {"about": "Enthalpy at 298 K, partly from measurement. The gases and the solid's free atoms are in each method, in Gaussians, with rev-vdW-DF2's vibrations. The atoms condense by their elements' measured enthalpies of sublimation (CRC Handbook, 2000), and a compound forms from its elements in rev-vdW-DF2. It has no spin–orbit coupling, whose lowering of a heavy atom would put deposition further downhill. No rate or simulation uses it. Against the tabulated enthalpies of 12 reductions of gaseous halides and oxides by H₂, the mean absolute error was 0.46 eV (20% of the mean size) in ωB97M-V, 0.55 (23%) in ωB97M(2) and 0.35 (15%) in CCSD(T). So ωB97M-V missed our pass mark (0.5 eV and 15%). On the 26 reactions by which the slabs' methods were checked, the mean absolute error was 0.72 eV (21% of the mean size) in ωB97M-V, 0.85 (25%) in ωB97M(2) and 0.32 (9.4%) in CCSD(T). On the 3 that burn ligands, the mean absolute error was 1.68 eV (2.7% of the mean size) in ωB97M-V, 1.68 (2.7%) in ωB97M(2) and 0.32 (2.1%) in CCSD(T) (on the 1 that gave a value). No scored case had Rh or Ir.", "enthalpy_at_25_°C_eV": {"CCSD(T)": -1.77, "ωB97M-V": -1.98, "ωB97M(2)": -1.42}}}, "doses": [{"dose": "Pt(CH3)3Cp", "sum": "Pt(CH3)3Cp(g) + Si* → PtSi(s) + cyclo[CCCHCHCH]* + 3/2 C2H4(g) + 5/2 H2(g)", "steps": [{"step": "Pt(CH3)3Cp(g) → Pt(CH3)3(Cp)*", "rev-vdW-DF2": [-0.83, 0.0, 3.7, 3.6, 3.6], "r²SCAN+rVV10": [-1.06, 0.0, 3.7, 3.6, 3.6], "optB88-vdW": [-0.91, 0.0, 3.7, 3.6, 3.6], "RPBE": [0.12, 0.12, -3.1, -2.6, -2.3]}, {"step": "Pt(CH3)3(Cp)* → Pt(CH3)2(Cp)* + CH3*", "rev-vdW-DF2": [-2.98, 0.38, 8.5, 9.2, 9.6], "r²SCAN+rVV10": [-3.38, 0.42, 8.1, 8.8, 9.3], "optB88-vdW": [-2.93, 0.36, 8.8, 9.4, 9.8], "RPBE": [-2.26, 0.52, 7.0, 7.9, 8.6], "bonds_at_the_saddle": "Pt–C 2.32 Å", "log10_prefactor": 12.5}, {"step": "Pt(CH3)2(Cp)* → Pt(CH3)2* + (Cp)*", "rev-vdW-DF2": [-0.56, 0.25, 10.6, 11.0, 11.3], "r²SCAN+rVV10": [-0.66, 0.24, 10.7, 11.1, 11.4], "optB88-vdW": [-0.49, 0.28, 10.3, 10.7, 11.1], "RPBE": [-1.01, 0.26, 10.4, 10.9, 11.2], "bonds_at_the_saddle": "Pt–C 2.69 Å", "log10_prefactor": 13.2}, {"step": "(Cp)* → cyclo[CCHCHCHCH]* + H*", "note": "Its lowest proposed path had no saddle. Any further barrier is the height of a pose on that path over the lowest one.", "rev-vdW-DF2": [-0.09, 0.4, 2.7, 4.4], "r²SCAN+rVV10": [-0.19, -0.6, 1.9, 3.7], "optB88-vdW": [-0.17, 1.36, 0.5, 2.8, 4.5], "RPBE": [-0.25, 1.22, 2.0, 4.1, 5.5], "log10_prefactor": 14.8}, {"step": "cyclo[CCHCHCHCH]* → cyclo[CCCHCHCH]* + H*", "rev-vdW-DF2": [0.07, 1.33, 0.5, 2.7, 4.2], "r²SCAN+rVV10": [-0.05, 1.39, -0.2, 2.1, 3.8], "optB88-vdW": [0.07, 1.39, -0.2, 2.1, 3.8], "RPBE": [-0.06, 1.26, 1.1, 3.2, 4.7], "bonds_at_the_saddle": "C–H 1.62 Å", "log10_prefactor": 14.3}, {"step": "Pt(CH3)2* → Pt(CH3)* + CH3*", "rev-vdW-DF2": [-0.85, 0.0, 12.8, 12.8, 12.8], "r²SCAN+rVV10": [-0.98, 0.0, 13.0, 13.1, 13.1], "optB88-vdW": [-0.86, 0.0, 13.0, 13.1, 13.0], "RPBE": [-0.94, 0.0, 13.0, 13.0, 13.0], "bonds_at_the_saddle": "Pt–C 3.02 Å", "log10_prefactor": 12.8}, {"step": "Pt(CH3)* → Pt* + CH3*", "rev-vdW-DF2": [-0.53, 0.36, 8.0, 8.7, 9.1], "r²SCAN+rVV10": [-0.62, 0.33, 8.4, 9.0, 9.4], "optB88-vdW": [-0.53, 0.32, 8.4, 9.0, 9.4], "RPBE": [-0.22, 0.46, 7.0, 7.8, 8.4], "bonds_at_the_saddle": "Pt–C 2.85 Å", "log10_prefactor": 11.8}, {"step": "CH3* → CH2* + H*", "times": "3", "rev-vdW-DF2": [0.87, 1.88, -6.5, -3.2, -0.9], "r²SCAN+rVV10": [0.83, 2.0, -7.8, -4.3, -1.8], "optB88-vdW": [0.9, 1.95, -7.2, -3.8, -1.4], "RPBE": [1.0, 2.07, -8.6, -4.9, -2.3], "bonds_at_the_saddle": "C–H 1.79 Å", "log10_prefactor": 13.3}, {"step": "2 CH2* → C2H4*", "times": "3/2", "rev-vdW-DF2": [-1.33, 0.98, 4.3, 6.1, 7.3], "r²SCAN+rVV10": [-1.36, 1.03, 3.7, 5.6, 6.9], "optB88-vdW": [-1.36, 0.9, 5.1, 6.7, 7.9], "RPBE": [-1.52, 0.82, 5.9, 7.4, 8.4], "bonds_at_the_saddle": "C–C 2.93 Å", "log10_prefactor": 14.6}, {"step": "C2H4* → C2H4(g)", "times": "3/2", "rev-vdW-DF2": [1.8, 1.8, -1.3, 1.9, 4.1], "r²SCAN+rVV10": [2.14, 2.14, -4.9, -1.1, 1.6], "optB88-vdW": [1.76, 1.76, -0.9, 2.2, 4.4], "RPBE": [1.32, 1.32, 3.8, 6.1, 7.7], "log10_prefactor": 17.7}, {"step": "2 H* → H2*", "times": "5/2", "rev-vdW-DF2": [1.23, 1.66, -3.5, -0.6, 1.4], "r²SCAN+rVV10": [1.59, 1.9, -6.1, -2.7, -0.3], "optB88-vdW": [1.2, 1.7, -4.0, -1.0, 1.1], "RPBE": [1.2, 1.7, -3.9, -0.9, 1.2], "bonds_at_the_saddle": "H–H 0.98 Å", "log10_prefactor": 14.0}, {"step": "H2* → H2(g)", "times": "5/2", "rev-vdW-DF2": [0.05, 0.05, 11.8, 11.7, 11.6], "r²SCAN+rVV10": [0.05, 0.05, 11.8, 11.8, 11.7], "optB88-vdW": [0.07, 0.07, 11.6, 11.5, 11.5], "RPBE": [-0.01, 0.0, 12.4, 12.3, 12.1], "log10_prefactor": 12.2}, {"step": "Pt* → Pt(s)", "reaction_energy_eV": {"rev-vdW-DF2": -0.51, "r²SCAN+rVV10": -0.51, "optB88-vdW": -0.49, "RPBE": -0.42}}, {"step": "Pt(s) + Si* → PtSi(s)", "reaction_energy_eV": {"rev-vdW-DF2": -1.54, "r²SCAN+rVV10": -1.6, "optB88-vdW": -1.52, "RPBE": -1.53}}]}, {"dose": "SiH4", "sum": "SiH4(g) → 2 H2(g) + Si*", "steps": [{"step": "SiH4(g) → SiH4*", "rev-vdW-DF2": [-0.22, 0.0, 5.2, 5.1, 5.1], "r²SCAN+rVV10": [-0.24, 0.0, 5.2, 5.1, 5.1], "optB88-vdW": [-0.28, 0.0, 5.2, 5.1, 5.1], "RPBE": [0.13, 0.13, 2.7, 3.2, 3.6]}, {"step": "SiH4* → SiH3* + H*", "rev-vdW-DF2": [-1.32, 0.4, 7.7, 8.3, 8.8], "r²SCAN+rVV10": [-1.63, 0.3, 8.7, 9.2, 9.5], "optB88-vdW": [-1.26, 0.49, 6.7, 7.6, 8.1], "RPBE": [-1.31, 0.53, 6.3, 7.2, 7.8], "bonds_at_the_saddle": "Si–H 1.69 Å", "log10_prefactor": 11.8}, {"step": "SiH3* → SiH2* + H*", "rev-vdW-DF2": [-0.28, 0.72, 4.3, 5.6, 6.5], "r²SCAN+rVV10": [-0.41, 0.74, 4.1, 5.4, 6.3], "optB88-vdW": [-0.21, 0.81, 3.4, 4.8, 5.8], "RPBE": [-0.11, 0.95, 1.8, 3.5, 4.7], "bonds_at_the_saddle": "Si–H 1.77 Å", "log10_prefactor": 11.9}, {"step": "SiH2* → SiH* + H*", "rev-vdW-DF2": [-0.39, 0.61, 7.3, 8.3, 9.0], "r²SCAN+rVV10": [-0.42, 0.65, 6.9, 8.0, 8.7], "optB88-vdW": [-0.35, 0.68, 6.6, 7.7, 8.5], "RPBE": [-0.4, 0.62, 7.3, 8.3, 9.0], "bonds_at_the_saddle": "Si–H 1.89 Å", "log10_prefactor": 13.7}, {"step": "SiH* → Si* + H*", "rev-vdW-DF2": [-0.32, 0.44, 9.1, 9.8, 10.3], "r²SCAN+rVV10": [-0.53, 0.49, 8.6, 9.4, 9.9], "optB88-vdW": [-0.29, 0.46, 8.8, 9.6, 10.1], "RPBE": [-0.44, 0.46, 8.8, 9.6, 10.1], "bonds_at_the_saddle": "Si–H 1.93 Å", "log10_prefactor": 13.6}, {"step": "2 H* → H2*", "times": "2", "values": "as above"}, {"step": "H2* → H2(g)", "times": "2", "values": "as above"}]}, {"dose": "H2", "sum": "cyclo[CCCHCHCH]* + 3/2 H2(g) → CpH(g)", "steps": [{"step": "H2(g) → H2*", "times": "3/2", "rev-vdW-DF2": [-0.05, 0.0, 5.8, 5.7, 5.7], "r²SCAN+rVV10": [-0.05, 0.0, 5.8, 5.7, 5.7], "optB88-vdW": [-0.07, 0.0, 5.8, 5.7, 5.7], "RPBE": [0.01, 0.01, 5.8, 5.7, 5.7]}, {"step": "H2* → 2 H*", "times": "3/2", "rev-vdW-DF2": [-1.23, 0.43, 6.1, 6.7, 7.1], "r²SCAN+rVV10": [-1.59, 0.31, 7.4, 7.8, 8.0], "optB88-vdW": [-1.2, 0.5, 5.3, 6.1, 6.6], "RPBE": [-1.2, 0.5, 5.4, 6.1, 6.6], "bonds_at_the_saddle": "H–H 0.98 Å", "log10_prefactor": 10.5}, {"step": "cyclo[CCCHCHCH]* + H* → cyclo[CCHCHCHCH]*", "rev-vdW-DF2": [-0.07, 1.25, 0.1, 2.4, 3.9], "r²SCAN+rVV10": [0.05, 1.44, -1.9, 0.7, 2.5], "optB88-vdW": [-0.07, 1.31, -0.6, 1.8, 3.5], "RPBE": [0.06, 1.32, -0.6, 1.8, 3.4], "bonds_at_the_saddle": "C–H 1.62 Å", "log10_prefactor": 13.4}, {"step": "cyclo[CCHCHCHCH]* + H* → (Cp)*", "note": "Its lowest proposed path had no saddle. Any further barrier is the height of a pose on that path over the lowest one.", "rev-vdW-DF2": [0.09, -2.1, 0.5, 2.3], "r²SCAN+rVV10": [0.19, 1.66, -4.2, -1.2, 0.9], "optB88-vdW": [0.17, 1.53, -2.9, -0.1, 1.8], "RPBE": [0.25, -2.2, 0.4, 2.3], "log10_prefactor": 13.3}, {"step": "(Cp)* + H* → CpH*", "rev-vdW-DF2": [-0.33, 1.12, 1.6, 3.6, 5.1], "r²SCAN+rVV10": [-0.27, 1.29, -0.2, 2.1, 3.8], "optB88-vdW": [-0.38, 1.12, 1.6, 3.7, 5.1], "RPBE": [-0.28, 1.11, 1.8, 3.8, 5.2], "bonds_at_the_saddle": "C–H 1.36 Å", "log10_prefactor": 13.5}, {"step": "CpH* → CpH(g)", "rev-vdW-DF2": [2.18, 2.18, -4.1, -0.2, 2.5], "r²SCAN+rVV10": [2.59, 2.59, -8.4, -3.8, -0.5], "optB88-vdW": [2.17, 2.17, -4.0, -0.1, 2.5], "RPBE": [1.18, 1.18, 6.6, 8.6, 10.0], "log10_prefactor": 19.0}]}]}, "competing_reactions": {"fastest_steps_of_each_reactant_and_ligand": {"Pt(CH3)3(Cp)*": [{"step": "Pt(CH3)3(Cp)* → Pt(CH3)3Cp(g)", "rev-vdW-DF2": [0.83, 0.83, 9.7, 11.0, 11.9], "r²SCAN+rVV10": [1.06, 1.06, 7.2, 9.0, 10.2], "optB88-vdW": [0.91, 0.91, 8.8, 10.3, 11.3], "RPBE": [-0.12, 0.0, 13.0, 13.1, 13.1], "log10_prefactor": 18.3}, {"step": "Pt(CH3)3(Cp)* → Pt(CH3)2(Cp)* + CH3*", "values": "as above"}, {"step": "Pt(CH3)3(Cp)* → Pt(cyclo[CCHCHCHCH])(CH3)3* + H*", "rev-vdW-DF2": [-1.56, 0.64, 6.9, 7.9, 8.5], "r²SCAN+rVV10": [-1.93, 0.65, 6.9, 7.8, 8.5], "optB88-vdW": [-1.61, 0.68, 6.5, 7.5, 8.2], "RPBE": [-0.95, 0.96, 3.6, 5.1, 6.1], "bonds_at_the_saddle": "C–H 1.52 Å", "log10_prefactor": 13.5}], "SiH4*": [{"step": "SiH4* → SiH4(g)", "rev-vdW-DF2": [0.22, 0.22, 11.7, 12.0, 12.1], "r²SCAN+rVV10": [0.24, 0.24, 11.6, 11.8, 11.9], "optB88-vdW": [0.28, 0.28, 11.1, 11.4, 11.6], "RPBE": [-0.13, 0.0, 13.0, 13.1, 13.1], "log10_prefactor": 13.9}, {"step": "SiH4* → SiH3* + H*", "values": "as above"}], "H2*": [{"step": "H2* → H2(g)", "values": "as above"}, {"step": "H2* → 2 H*", "values": "as above"}], "CH3*": [{"step": "CH3* → CH2* + H*", "values": "as above"}, {"step": "CH3* → CH3(g)", "rev-vdW-DF2": [3.03, 3.03, -14.7, -9.3, -5.6], "r²SCAN+rVV10": [3.08, 3.08, -15.2, -9.8, -6.0], "optB88-vdW": [2.99, 2.99, -14.3, -9.0, -5.3], "RPBE": [2.65, 2.65, -10.7, -6.0, -2.8], "log10_prefactor": 17.3}], "(Cp)*": [{"step": "(Cp)* → cyclo[CCHCHCHCH]* + H*", "values": "as above"}, {"step": "(Cp)* → CHCHCHCHCH*", "rev-vdW-DF2": [0.3, 1.79, -4.5, -1.2, 1.1], "r²SCAN+rVV10": [0.24, 1.89, -5.5, -2.1, 0.4], "optB88-vdW": [0.15, 1.66, -3.1, -0.1, 2.0], "RPBE": [0.26, 1.69, -3.4, -0.3, 1.8], "bonds_at_the_saddle": "C–C 2.33 Å", "log10_prefactor": 14.5}]}, "the_precursor_alone": {"about": "One dose and purge of the precursor on the clean face at 400 °C, in rev-vdW-DF2's simulation.", "gases_given_off_less_taken_up_per_nm2": {"H2(g)": 1.2, "Pt(CH3)3Cp(g)": -1.1, "C2H4(g)": 0.39, "CpH(g)": 0.13}, "left_on_each_nm2": {"CH3*": 2.6, "cyclo[CCCHCHCH]*": 1.0, "H*": 0.15}, "one_of_its_routes": "5 PtSi(s) + Pt(CH3)3Cp(g) → Pt6Si5(s) + cyclo[CCCHCHCH]* + H2(g) + 3 CH3*", "steps": [{"step": "Pt(CH3)3Cp(g) → Pt(CH3)3(Cp)*", "values": "as above"}, {"step": "Pt(CH3)3(Cp)* → Pt(CH3)2(Cp)* + CH3*", "values": "as above"}, {"step": "Pt(CH3)2(Cp)* → Pt(CH3)2* + (Cp)*", "values": "as above"}, {"step": "(Cp)* → cyclo[CCHCHCHCH]* + H*", "values": "as above"}, {"step": "cyclo[CCHCHCHCH]* → cyclo[CCCHCHCH]* + H*", "values": "as above"}, {"step": "Pt(CH3)2* → Pt(CH3)* + CH3*", "values": "as above"}, {"step": "Pt(CH3)* → Pt* + CH3*", "values": "as above"}, {"step": "2 H* → H2*", "values": "as above"}, {"step": "H2* → H2(g)", "values": "as above"}, {"step": "Pt* → Pt(s)", "values": "as above"}, {"step": "6 PtSi(s) → Pt6Si5(s) + Si*", "reaction_energy_eV": {"rev-vdW-DF2": 0.8, "r²SCAN+rVV10": 0.7, "optB88-vdW": 0.73, "RPBE": 0.7}}, {"step": "Pt(s) + Si* → PtSi(s)", "values": "as above"}]}, "by_thermodynamics": {"about": "Each reactant's most favourable overall reaction by itself or with the film, whatever its rate, among the calculated solids and this network's gases, by rev-vdW-DF2's free energy at 300 °C.", "Pt(CH3)3Cp": {"reaction": "PtSi(s) + Pt(CH3)3Cp(g) → Pt2Si(s) + 9/2 C(s) + 7/2 CH4(g)", "electronic energy, and free energy at 200, 300 and 400 °C with each gas at 1 bar, in eV": {"rev-vdW-DF2": [-5.64, -6.93, -7.18, -7.41], "r²SCAN+rVV10": [-5.93, -7.22, -7.47, -7.7], "optB88-vdW": [-5.72, -7.01, -7.25, -7.49], "RPBE": [-5.15, -6.45, -6.69, -6.92]}, "agreement": "The functionals agree on the sign at 300 °C, where they differ by up to 0.78 eV, or 11% of its mean size."}, "SiH4": {"reaction": "SiH4(g) → Si(s) + 2 H2(g)", "electronic energy, and free energy at 200, 300 and 400 °C with each gas at 1 bar, in eV": {"rev-vdW-DF2": [-0.24, -0.74, -0.84, -0.94], "r²SCAN+rVV10": [-0.18, -0.69, -0.78, -0.88], "optB88-vdW": [-0.2, -0.7, -0.8, -0.9], "RPBE": [0.0, -0.51, -0.6, -0.7]}, "agreement": "The functionals agree on the sign at 300 °C, where they differ by up to 0.24 eV, or 32% of its mean size."}, "H2": "none"}, "decomposition_in_the_gas": {"method": "Single points in Gaussian bases in our DFT code, on PBE0-D3(BJ) structures, for the single steps that a search with the learned potential OrbMol-v2 found likeliest. Saddles have transition-state theory's rates, and bonds that break without one a ceiling, from rejoining at every collision. The rates are for 10 Pa of the vapour in 100 Pa of N2, and are forward ones alone, so less is lost where the products rejoin. Surfaces, chains and routes of several steps aren't counted, and can be far faster. Against 5 measured rates of silanes' and aluminium alkyls' eliminations at high pressure, the rates were off by a mean factor of 18.1 in ωB97M-V, 19.8 in PBE0-D3(BJ) and 86.0 in r²SCAN-D4. As free-energy barriers, in ωB97M-V, 8 differences between them of over 0.2 eV (0.68 on average) were 29% off, and 100% had the right sign. So ωB97M-V missed our pass mark (tenfold, with differences under 50% off and 85% right in sign). No transition metal's rate was checked, nor the slowing at low pressure. These rates aren't in the simulation.", "Pt(CH3)3Cp": {"fastest_at_400_°C": "Pt(CH3)3Cp → Pt(CH3)2Cp + CH3", "doubts": ["The total lacks Pt(CH3)3Cp → Pt(cyclo[CCHCHCHCH])(CH3)2 + CH4, which has no rate but may be faster."], "log10 of a ceiling on the calculated channels' forward rate per second at 200, 300 and 400 °C": {"ωB97M-V": [-4.9, -0.8, 2.1], "PBE0-D3(BJ)": [-4.5, -0.5, 2.4], "r²SCAN-D4": [-3.4, 0.5, 3.2], "ωB97M(2)": [-6.5, -2.1, 1.0], "CCSD(T)": [-6.0, -1.7, 1.3]}}, "SiH4": {"fastest_at_400_°C": "SiH4 → SiH2 + H2", "doubts": ["This molecule is one of the check's. At 837 °C and high pressure, ωB97M-V's rate for single molecules is 7.4 times too slow."], "log10 of the calculated channels' forward rate per second at 200, 300 and 400 °C": {"ωB97M-V": [-13.9, -9.4, -6.3], "PBE0-D3(BJ)": [-14.8, -10.2, -6.9], "r²SCAN-D4": [-15.2, -10.5, -7.2], "ωB97M(2)": [-14.9, -10.2, -7.0], "CCSD(T)": [-14.4, -9.8, -6.7]}}, "H2": {"fastest_at_400_°C": "H2 → 2 H", "log10 of a ceiling on the calculated channels' forward rate per second at 200, 300 and 400 °C": {"ωB97M-V": [-39.8, -31.6, -25.8], "PBE0-D3(BJ)": [-38.0, -30.1, -24.5], "r²SCAN-D4": [-39.4, -31.3, -25.6], "ωB97M(2)": [-39.8, -31.6, -25.8], "CCSD(T)": [-40.2, -31.9, -26.1]}}}}, "simulated_growth": {"about": "Simulated every 25 °C. Growth is the metal's atoms a nm² in the last cycle, and counts from 0.15. It's unlimited, as in chemical vapour deposition, if it's over 30 or if a dose of the precursor by itself still deposits over a quarter as much after 200 to 1,900 s of it, on the shared steps, which lack any traps or routes that this cycle's add. That deposit may then still be changing, by tenfold or more. What one reactant deposits otherwise is named at about that share, and etching is a net loss of the metal. Such rates assume an endless supply of gas. Self-limited growth needn't be saturated, since the cycle may clear the residues that stop a reactant by itself. A window is where growth is self-limited, the metal's share of the deposit is within 9 at.% of the film's, the precursor doesn't go on depositing with its residues, and no foreign solid is named. One is named only if it's favoured at the end of every dose (in unlimited growth, of the precursor's), among the elements and the incomplete set of compounds, nearly all binary, that were calculated. The face also has to hold over one atom a nm² of each of its foreign elements, even if only in whole ligands, so a solid may be favoured within a window too. Of several, the one that gains most for each of its atoms is named, though another may be more stable. All four functionals put every checked deposition from a halide, a carbonyl or RuO4 too far uphill, by about half of its enthalpy's mean size, so a lack of growth, or etching, may be false even where they agree.", "doubt": "The precursor's carbon has no sink in the model's main runs, so any that stays shuts the face, and limits the growth by assumption. A lack of deposition by the precursor alone, or a window's upper end, is therefore no sign that it's stable. In the other limit, if its carbon can also become graphite with no barrier, which may be too easy, the precursor alone first goes on depositing at 650 °C in rev-vdW-DF2. Only bare C atoms and chains become graphite, so any other fragments can jam the face, and delay that by over 100 K. Near or below the simulated amounts of Si*, DFT's layers rebuild the face or react, so their saturation is unsure, and a real face may go on reacting.", "rev-vdW-DF2": {"outcomes": {"50 to 200 °C": "no growth of PtSi", "225 to 350 °C": "no growth of PtSi, with solid SiC favoured", "375 to 400 °C": "self-limited growth, with solid SiC favoured", "425 to 650 °C": "self-limited growth"}, "°C": [100, 150, 200, 250, 300, 350, 400], "Pt in a cycle": [0, 0, 0, 0, 0, 0.074, 0.65], "Si in a cycle": [0, 0, 0, 0, 0, 0.074, 0.65], "Pt from the precursor alone, with no sink for its carbon": [0, 0, 0, 0, 0, 0.016, 0.0087], "Pt from the precursor alone, if its residues can form solids, and its carbon graphite, with no barrier": [0, 0, 0, 0, 0, 0.016, 0.0087], "C left in broken ligands by its first dose": [0.9, 2.4, 4.0, 4.4, 4.6, 4.6, 5.0], "at_350_°C_where_the_cycles_give_no_growth": {"left_on_each_nm2": {"Si*": 16, "CH3*": 4.8, "H*": 0.46}, "most_limiting_step": "2 H* → H2*, in the dose and purge of SiH4. Its barrier on the bare face is 1.66 eV. Made ten times faster both ways, it raises the growth a few cycles later from 0.074 to 0.21, the most of 20 tried that pile up no residue. Over the last 20 of 200 more cycles the mean growth is 0.21 with that haste, and 0.074 without."}}, "r²SCAN+rVV10": {"outcomes": {"50 to 225 °C": "no growth of PtSi", "250 to 375 °C": "no growth of PtSi, with solid SiC favoured", "400 to 600 °C": "self-limited growth, with solid SiC favoured", "625 to 650 °C": "self-limited growth"}, "°C": [100, 150, 200, 250, 300, 350, 400], "Pt in a cycle": [0, 0, 0, 0, 0, 0.011, 0.17], "Si in a cycle": [0, 0, 0, 0, 0, 0.011, 0.17], "Pt from the precursor alone, with no sink for its carbon": [0, 0, 0, 0, 0, 0.013, 0.022], "Pt from the precursor alone, if its residues can form solids, and its carbon graphite, with no barrier": [0, 0, 0, 0, 0, 0.013, 0.022], "C left in broken ligands by its first dose": [2.5, 4.2, 5.8, 5.3, 5.0, 5.1, 5.2], "at_375_°C_where_the_cycles_give_no_growth": {"left_on_each_nm2": {"Si*": 16, "CH3*": 5.0, "H*": 3.0}, "most_limiting_step": "2 H* → H2*, in the dose and purge of Pt(CH3)3Cp. Its barrier on the bare face is 1.90 eV. Made ten times faster both ways, it raises the growth a few cycles later from 0.041 to 0.12, the most of 21 tried that pile up no residue. Over the last 20 of 200 more cycles the mean growth is 0.12 with that haste, and 0.041 without."}}, "optB88-vdW": {"outcomes": {"50 to 200 °C": "no growth of PtSi", "225 to 250 °C": "no growth of PtSi, with solid C favoured", "275 to 350 °C": "no growth of PtSi, with solid SiC favoured", "375 to 425 °C": "self-limited growth, with solid SiC favoured", "450 to 650 °C": "self-limited growth"}, "°C": [100, 150, 200, 250, 300, 350, 400], "Pt in a cycle": [0, 0, 0, 0, 0, 0.051, 0.57], "Si in a cycle": [0, 0, 0, 0, 0, 0.051, 0.57], "Pt from the precursor alone, with no sink for its carbon": [0, 0, 0, 0, 0, 0.021, 0.0077], "Pt from the precursor alone, if its residues can form solids, and its carbon graphite, with no barrier": [0, 0, 0, 0, 0, 0.021, 0.0077], "still_changing_in_the_last_cycle": "75 °C", "C left in broken ligands by its first dose": [2.2, 3.8, 4.7, 4.9, 4.9, 5.0, 5.5], "at_350_°C_where_the_cycles_give_no_growth": {"left_on_each_nm2": {"Si*": 16, "CH3*": 4.9, "H*": 0.88}, "most_limiting_step": "2 H* → H2*, in the dose and purge of Pt(CH3)3Cp. Its barrier on the bare face is 1.70 eV. Made ten times faster both ways, it raises the growth a few cycles later from 0.051 to 0.12, the most of 17 tried that pile up no residue. Over the last 20 of 200 more cycles the mean growth is 0.12 with that haste, and 0.051 without."}}, "RPBE": {"outcomes": {"50 to 650 °C": "no growth of PtSi"}, "°C": [100, 150, 200, 250, 300, 350, 400], "Pt in a cycle": [0, 0, 0, 0, 0, 0, 0], "Si in a cycle": [0, 0, 0, 0, 0, 0, 0], "Pt from the precursor alone, with no sink for its carbon": [0, 0, 0, 0, 0, 0, 0], "Pt from the precursor alone, if its residues can form solids, and its carbon graphite, with no barrier": [0, 0, 0, 0, 0, 0, 0], "C left in broken ligands by its first dose": [0, 0, 0, 0, 0, 0, 0], "at_400_°C_where_the_cycles_give_no_growth": {"left_on_each_nm2": {"Si*": 11, "H*": 0.1}, "most_limiting_step": "Pt(CH3)3(Cp)* → Pt(CH3)2(Cp)* + CH3*, in the dose and purge of Pt(CH3)3Cp. Its barrier on the bare face is 0.52 eV. Made ten times faster both ways, it raises the growth a few cycles later from 6.3e-06 to 4.2e-05, the most of 14 tried that pile up no residue. Over the last 20 of 200 more cycles the mean growth is 4.2e-05 with that haste, and 6.3e-06 without."}}, "rev-vdW-DF2, if every adsorbate crowds every other": {"50 to 225 °C": "no growth of PtSi", "250 to 325 °C": "no growth of PtSi, with solid C favoured", "350 to 650 °C": "no growth of PtSi"}}, "one_simulated_cycle": {"about": "Cycle 82 of rev-vdW-DF2's simulation at 400 °C, on each nm². Only the largest amounts are given.", "doses": [{"dose": "Pt(CH3)3Cp", "gases_given_off_less_taken_up": {"H2(g)": 1.0, "Pt(CH3)3Cp(g)": -0.65, "C2H4(g)": 0.5, "CpH(g)": 0.066, "C2H2(g)": 0.0051}, "left_after_its_purge": {"Si*": 15, "CH3*": 3.3, "cyclo[CCCHCHCH]*": 0.58, "H*": 0.17}, "change_in_solids": {"PtSi(s)": 0.61}}, {"dose": "SiH4", "gases_given_off_less_taken_up": {"H2(g)": 1.7, "SiH4(g)": -0.65, "C2H4(g)": 0.39, "CpH(g)": 0.025, "C2H2(g)": 0.0074}, "left_after_its_purge": {"Si*": 16, "CH3*": 2.5, "cyclo[CCCHCHCH]*": 0.55, "H*": 0.12}, "change_in_solids": {"PtSi(s)": 0.032}}, {"dose": "H2", "gases_given_off_less_taken_up": {"H2(g)": -0.77, "CpH(g)": 0.56, "C2H4(g)": 0.06}, "left_after_its_purge": {"Si*": 16, "CH3*": 2.4, "H*": 0.11}, "change_in_solids": {}}]}, "simulated_window_up_to_400_°C": {"rev-vdW-DF2": "none", "r²SCAN+rVV10": "none", "optB88-vdW": "none", "RPBE": "none", "agreement": "No functional has one.", "rev-vdW-DF2, if every adsorbate crowds every other": "none", "self-limited growth, without the window's other conditions": {"rev-vdW-DF2": "375 to 400 °C", "r²SCAN+rVV10": "400 °C", "optB88-vdW": "375 to 400 °C", "RPBE": "none"}}}